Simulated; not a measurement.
{"formula": "Ba2SrMg9", "space_group": "R-3m", "property": "optical response and colour of a metal", "method": {"name": "r²SCAN", "program": "dft", "known_error": "In our tests on 21 metals, its reflectance near 633 nm missed the measured one by 4 percentage points in the median, but by 19 to 28 in copper, TiN and AuAl₂, and in an earlier test by 38 in VN."}, "notes": ["The spectrum is that of independent particles, without local fields or spin–orbit coupling. The free electrons' damping isn't calculated, but taken as 0.1 eV. The transitions between bands are smeared by 0.1 eV, and their lifetimes, which would smooth peaks and dips, are left out.", "A reflectance is a flat surface's at normal incidence, and the colour is that of its mirror reflection in daylight. They and ε are means over polarisations. The film is free-standing and has that mean ε, and the sunlight is AM1.5G. The sphere is far smaller than the wavelength, and a value for a range is a mean over photon energy. The dip is the lowest clear local minimum from 390 to 750 nm, and its place is only rough.", "The lowest plasmon is taken as the first energy at which ε₁ rises through zero with an ε₂ under 2, or under 5 if that zero is sharp. The strongest peak of energy loss can lie far higher. Over 8 eV ε₁ often grazes zero, so the plasmon can be many eV wide, and another zero could have counted. Its energy hasn't been tested against measurement."], "values": {"unscreened_plasma_energy_of_free_electrons_eV": 3.45, "least_unscreened_plasma_energy_over_polarisations_eV": 3.23, "polarisation_of_plasmon_and_onset": "none, as they are those of the mean ε", "lowest_plasmon_eV": 9.25, "interband_onset_eV": null, "reflectance_percent": {"450 nm": 66, "550 nm": 64, "633 nm": 66, "650 nm": 67}, "permittivity_at_633_nm": {"ε1": -9.8, "ε2": 12}, "dip_in_reflectance": {"wavelength_nm": 510, "reflectance_percent": 64}, "interband_ε2": {"0.5 eV": 116, "0.75 eV": 60, "1 eV": 32, "1.25 eV": 18, "1.5 eV": 13, "2 eV": 12, "3 eV": 6.3, "5 eV": 1.6}, "plasmonic_quality_−ε1/ε2_at_633_nm": 0.81, "colour_CIELAB": {"L*": 84, "a*": 2, "b*": -1, "C*": 2}, "sunlight_absorbed_by_an_opaque_piece_percent": 28, "daylight_through_a_10_nm_film_percent": 33, "width_of_hyperbolic_range_eV": 0.0, "absorption_of_a_small_sphere_in_water_um2_per_um3": {"400 to 700 nm": 22, "700 to 1350 nm": 5.0}, "mean_interband_ε2_from_800_to_2500_nm": 41}, "structure": {"cell": {"a": 6.441, "c": 31.111}, "sites": [["Ba", "6c", 0, 0, 0.1435], ["Sr", "3a", 0, 0, 0], ["Mg", "3b", 0, 0, 0.5], ["Mg", "6c", 0, 0, 0.3337], ["Mg", "18h", 0.1669, 0.8331, 0.2532]], "relaxed_in": "r²SCAN", "starting_structure": "a calculated one from the Alexandria database"}, "ground_state": {"method": "r²SCAN", "program": "dft", "energy_above_hull_meV_per_atom": 31, "magnetic_order": "none"}, "notes_on_the_results": {"notes": ["The free electrons' plasma energy is 3.45 eV (3.6 across c and 3.2 along c). With the transitions between bands, the lowest plasmon lies at 9.25 eV, where the mean ε₁ rises through zero and ε₂, with the free electrons' part, is 0.17.", "The mean ε₂ of the transitions between bands is already over 1 at 0.3 eV, the lowest energy that is looked at, so no onset is given. A clear window, in which it stays under 1 just above the plasmon, is looked for only where the plasmon lies under 5 eV.", "At 633 nm, depending on the polarisation, it reflects 65% across c and 67% along c, a contrast of 2 points.", "Between 0.5 and 5 eV, a small sphere of it in water absorbs with its most prominent peak at 4.94 eV, where its cross-section for each volume is 264 μm² per μm³ and ε is −2.9 + 1.7i. The sphere's plasmon needs ε₁ near −3.5 and a small ε₂."]}, "run_times": {"this_property": ["r²SCAN single point with independent-particle optics (12 atoms, 196 k-points, 179 bands, k·p interpolation between the k-points): 97 s on 4 vCPUs (AMD EPYC)."]}}